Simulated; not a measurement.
{"formula": "AlTiTaO6", "space_group": "P4_2nm", "property": "band gap", "method": {"name": "HSE06, without phonons or spin–orbit coupling, but for the values that name the coupling", "program": "dft", "known_error": "In our tests on 25 oxides of early transition metals to which it gave 2 to 4 eV, HSE06 missed the measured gap, mostly an edge of absorption, by 0.4 eV on average, and was usually too wide."}, "notes": ["The change that spin–orbit coupling makes to the gap is from HSE06 made self-consistent with it."], "values": {"band_gap_eV": 3.67, "gap_type": "direct", "valence_top_at": "Γ", "conduction_bottom_at": "Γ", "least_direct_gap_eV": 3.67, "band_gap_with_spin_orbit_eV": 3.67, "least_direct_gap_with_spin_orbit_eV": 3.67}, "structure": {"cell": {"a": 4.575, "c": 8.867}, "sites": [["Al", "2a", 0, 0, 0], ["Ti", "2a", 0, 0, 0.3311], ["Ta", "2a", 0, 0, 0.6661], ["O", "4c", 0.1918, 0.1918, 0.1624], ["O", "4c", 0.1955, 0.1955, 0.8379], ["O", "4c", 0.2008, 0.2008, 0.4988]], "relaxed_in": "r²SCAN", "starting_structure": "a calculated one from the Materials Project"}, "ground_state": {"method": "r²SCAN", "program": "dft", "energy_above_hull_meV_per_atom": 25, "band_gap_eV": 2.48, "band_gap_with_spin_orbit_eV": 2.47, "magnetic_order": "none"}, "run_times": {"this_property": ["HSE06 single point with band energies (18 atoms, 75 k-points, bands at 5 k-points): 28 s on 16 vCPUs (AMD EPYC).", "HSE06 single point (18 atoms, 18 k-points): 11 s on 16 vCPUs (AMD EPYC).", "HSE06+SOC single point (18 atoms, 18 k-points): 52 s on 16 vCPUs (AMD EPYC).", "Together these used 24 vCPU-minutes."]}}